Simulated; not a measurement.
{"formula": "C7H6CuIN4", "space_group": "C2", "property": "band gap under pressure", "method": {"name": "r²SCAN+rVV10, from cells of slightly less and more volume with the shape and atoms relaxed, at 0 K", "program": "dft", "known_error": "In our tests of r²SCAN on nine mostly stiff crystals without moments, the gap's dE/d ln V was on average 1.0 eV from the measured one and its dE/dP 7 meV per GPa, though a soft crystal's error per GPa can be many times that."}, "notes": ["Its molecules, chains or layers are only weakly bound to one another, so the modulus, and any slope per GPa, is rough.", "The slopes leave out spin–orbit coupling, which can change them.", "The remaining notes are on the crystal's structure and ground state.", "r²SCAN binds monovalent Cu in halides too weakly against divalent Cu and the metal, by 0.3 to 0.5 eV for each Cu atom in our tests against measurement. So it makes the real CuCl, CuBr and CuI unstable, and halides with less Cu too stable.", "r²SCAN+rVV10 puts Cu's and Ag's filled d levels too high, so such a compound's gap is typically 0.6 to 1.1 eV too narrow, and can close."], "caution": "Some of these results are doubtful; see the notes after them.", "structure": {"cell": {"a": 20.887, "b": 6.067, "c": 7.303, "beta": 102.88}, "sites": [["Cu", "2a", 0, 0.003, 0], ["Cu", "2b", 0, 0.0844, 0.5], ["C", "4c", 0.0914, 0.4257, 0.4123], ["C", "4c", 0.0981, 0.3479, 0.1276], ["C", "4c", 0.1641, 0.8518, 0.3756], ["C", "4c", 0.1664, 0.6623, 0.2712], ["C", "4c", 0.2105, 0.013, 0.3671], ["C", "4c", 0.2446, 0.4789, 0.7446], ["C", "4c", 0.2472, 0.2813, 0.8425], ["N", "4c", 0.0542, 0.253, 0.3587], ["N", "4c", 0.0581, 0.2051, 0.1765], ["N", "4c", 0.1203, 0.4902, 0.2714], ["N", "4c", 0.2092, 0.623, 0.1657], ["H", "4c", 0.0978, 0.5074, 0.5465], ["H", "4c", 0.1109, 0.3575, -0.007], ["H", "4c", 0.1268, 0.8747, 0.4561], ["H", "4c", 0.2107, 0.1649, 0.4454], ["H", "4c", 0.2086, 0.6034, 0.7584], ["H", "4c", 0.2133, 0.2481, 0.932], ["I", "4c", 0.0655, 0.8283, 0.7791]], "relaxed_in": "r²SCAN+rVV10", "starting_structure": "a measured one from the Crystallography Open Database"}, "values": {"gap_slope_with_pressure_meV_per_GPa": 48.0, "gap_slope_with_log_volume_eV": -0.77, "least_direct_gap_slope_with_log_volume_eV": -0.34, "hydrostatic_bulk_modulus_GPa": 16.1}, "ground_state": {"method": "r²SCAN+rVV10", "program": "dft", "energy_above_hull_meV_per_atom": 243, "band_gap_eV": 1.67, "band_gap_with_spin_orbit_eV": 1.64, "magnetic_order": "none"}, "notes_on_the_results": {"notes": ["With 2% less and more volume (steps of 0.02 in ln V), and the shape and atoms relaxed, the pressure changes by +0.35 and −0.29 GPa, which is a bulk modulus of 16.1 GPa. Each 1% of volume changes a by 0.51%, b by 0.21% and c by 0.19%, and the angles too.", "The r²SCAN+rVV10 gap changes by +16 meV when squeezed and by −15 meV when stretched, so dE/d ln V is −0.77 eV and dE/dP is 48.0 meV per GPa.", "The least direct gap changes by +6 meV when squeezed and by −8 meV when stretched, so its dE/d ln V is −0.34 eV and its dE/dP is 20.9 meV per GPa.", "A slope of under 1 eV in the volume is within the method's error, so even its sign is unsure."]}, "run_times": {"this_property": ["r²SCAN+rVV10 relaxation in a fixed cell, 9 runs (38 atoms, 100 k-points): from 25 s (1 step) to 1.8 min (9 steps) on 16 vCPUs (AMD EPYC), summing to 9.3 min.", "r²SCAN+rVV10 single point with band energies, 3 runs (38 atoms, 24 k-points, bands at 32 k-points): 12 to 18 s each on 16 vCPUs (AMD EPYC), summing to 47 s.", "Together these used 2.7 vCPU-hours."]}}